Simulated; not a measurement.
{"formula": "Cu2Au6Ga", "space_group": "P4_2/mnm", "property": "orbital make-up of the electronic states", "method": {"name": "r²SCAN, with Löwdin's projections of the states", "program": "our DFT code", "known_error": "In our tests on 61 crystals, our DFT code and VASP agreed within 0.05 eV on a centre and 1 point on a share nine times in ten, but another choice of orbitals often changes a share by 10 to 60% of itself, and typically moves a centre by 0.1 eV, or by 0.3 for an early metal's d and 0.7 for a metal's p."}, "notes": ["Our DFT code projects the states on free atoms' orbitals, made orthogonal by Löwdin's method, and our own script averages over energy, so counts and shares are approximate.", "A shell's centre is the mean energy of the middle 80% of its filled states, over all its element's atoms, and its marks are the means around their 10% and 90% points. Its count includes its share of the bonds, so a formally empty shell has one too.", "Energies are from the Fermi level, and states are counted down to −12 eV, or −17 for Ga 4s and Ga 4p. A shell may have gaps between its marks, so its centre is a mean and needn't be a level. Weight in a distant band can pull a mark far out, and the centre too.", "Densities of states are of both spins, and are converged to about 5%, except beside narrow peaks and in dips. Those at the Fermi level are averaged over about 0.1 eV, so beside a steep edge they take in its tail.", "These states are calculated without spin–orbit coupling, which would split Au 5d."], "caution": "Some of these results are doubtful; see the notes after them.", "values": {"filled_shells": {"Cu 3d": {"electrons_per_atom": 9.8, "centre_eV": -2.47, "lower_mark_eV": -4.3, "upper_mark_eV": -1.8}, "Au 5d": {"electrons_per_atom": 9.7, "centre_eV": -4.77, "lower_mark_eV": -6.6, "upper_mark_eV": -2.7}, "Ga 4s": {"electrons_per_atom": 1.4, "centre_eV": -7.32, "lower_mark_eV": -10.1, "upper_mark_eV": -1.1}, "Ga 4p": {"electrons_per_atom": 2.6, "centre_eV": -4.64, "lower_mark_eV": -7.8, "upper_mark_eV": -0.6}}, "states_at_the_fermi_level_per_eV_per_atom": 0.3, "mean_states_per_eV_per_atom_in_ranges_from_the_fermi_level": {"−1.5 to 0 eV": 0.32, "−0.3 to 0 eV": 0.29, "0 to 0.3 eV": 0.27, "0 to 1.5 eV": 0.26}, "shares_at_the_fermi_level_percent": {"Au 5d": 21, "Ga 4p": 17, "Cu 3d": 9, "Ga 4s": 5, "the rest": 47}, "states_at_the_fermi_level_per_eV_per_atom_of_its_element": {"Cu 3d": 0.12, "Au 5d": 0.095, "Ga 4s": 0.12, "Ga 4p": 0.47}}, "structure": {"cell": {"a": 8.289, "c": 4.177}, "sites": [["Cu", "4f", 0.306, 0.306, 0], ["Au", "4g", 0.3647, 0.6353, 0], ["Au", "8i", 0.02, 0.6766, 0], ["Ga", "2a", 0, 0, 0]], "relaxed_in": "r²SCAN", "starting_structure": "a calculated one from the Alexandria database"}, "ground_state": {"method": "r²SCAN", "program": "our DFT code", "energy_above_hull_meV_per_atom": 13, "magnetic_order": "none"}, "notes_on_the_results": {"notes": ["Within 1.5 eV of the Fermi level the density of states, per eV and atom and averaged over about 0.1 eV, is highest (0.43) at the lower end of that range. Within 1.5 eV of the Fermi level it is lowest (0.23) at +0.70 eV.", "The rest of the states lies in shells that aren't named, such as most elements' outer s, or in no orbital, as between the atoms. At the Fermi level it is so large that the named shells are a poor description. Most metals' empty p shells aren't projected on, so their neighbours' counts and shares take in part of that weight."]}, "run_times": {"this_property": ["Our DFT code, r²SCAN single point with density of states (18 atoms, 225 k-points, 1,024-point k-mesh for the density of states): 36 s on 16 vCPUs (AMD EPYC)."]}}